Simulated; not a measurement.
{"formula": "NaGaO2", "space_group": "Pna2_1", "property": "point defect", "of": {"defect": "O vacancy", "site": ["O", "4a", 0.0398, 0.5888, 0.3617]}, "method": {"name": "HSE06 supercell at one k-point, with the atoms held where r²SCAN left them after a search in PBEsol, and corrected for its size", "program": "VASP 6.6.1, with our DFT code for the band gap and the permittivities, and pydefect 0.10.1 for the correction", "known_error": "Seven anion vacancies' levels were 0.5 eV from measured ones on average."}, "notes": ["Only the nearest neighbours are listed, so longer bonds may be left out.", "The remaining notes are on the crystal's structure and ground state.", "The gap in r²SCAN is typically 20 to 30% too narrow, by our tests."], "caution": "Some of these results are doubtful; see the notes after them.", "values": {"host_band_gap_eV": 4.66, "stable_charges": [2, 0], "further_charges_may_be_stable": true, "transition_levels": [{"charges": "+2/0", "above_valence_band_eV": 2.23, "below_conduction_band_eV": 2.43}]}, "structure": {"cell": {"a": 5.516, "b": 7.189, "c": 5.284}, "sites": [["Na", "4a", 0.0673, 0.1225, 0], ["Ga", "4a", 0.0639, 0.6262, 0.0159], ["O", "4a", 0.0398, 0.5888, 0.3617], ["O", "4a", 0.1124, 0.1632, 0.4353]], "relaxed_in": "r²SCAN", "starting_structure": "a measured one from the Crystallography Open Database"}, "ground_state": {"method": "r²SCAN", "program": "our DFT code", "energy_above_hull_meV_per_atom": 0, "magnetic_order": "none"}, "notes_on_the_results": {"notes": ["Charges from +2 to 0 were calculated, in a supercell of 64 atoms whose images lie 10.5 Å apart. There, at one mean-value k-point, away from Γ, VASP relaxed eight defect structures with PBEsol, and then, with r²SCAN, the best at each charge that the defect held. A relaxation stops, often at its first step in the second functional, once it is predicted to gain under 4 meV more in the first or 8 meV in the second, and that gain is counted. One that runs out of steps may have up to 50 meV left. The size correction (after Kumagai and Oba) uses a static permittivity of 5.3 to 6.8 by axis. Of two sites it is on the one that is lowest at a charge of +2, by 0.29 eV in PBEsol. Its other charges were started only there, and on another site its levels may differ.", "VASP then ran HSE06 on three of the defect's structures and on the perfect cell, with the atoms held. Those are the states that were stable in r²SCAN or might become so, and the hybrid hasn't tested any other charge. The valence-band top is the perfect cell's highest level, moved by r²SCAN's step from its k-point to the true top, and the gap of 4.7 eV is HSE06's by our DFT code.", "As the Fermi level rises through the gap, the defect's charge goes from +2 to 0. (+2/0) lies 2.23 eV above the valence-band top and 2.43 eV below the conduction-band bottom. It takes more than one electron at once (negative U), and there the charge +1 lies 0.15 eV higher. No negative state was found to be stable in the gap.", "Counting from the valence-band top, the study from r²SCAN's energies, in the same gap, has (+2/0) at 2.10 eV.", "At a charge of +2, one Ga atom nearby moves 1.0 Å away from the site, and then has 3 O at 1.81 Å, while one other Ga atom moves 0.5 Å away from the site. At a charge of 0, its 2 nearest Ga (at first 1.84 Å away) move about 0.25 Å inwards.", "No run was made at a negative charge, since the search stops where PBEsol shows no level of the defect's own for more electrons, so such a state isn't ruled out.", "HSE06 often makes so wide a gap too narrow, by a few tenths of an eV or, in the widest, by over 2 eV, so levels may lie further from one edge or both than is given, and one just inside the true gap may be missed."]}, "run_times": {"this_property": ["Our DFT code, r²SCAN single point (16 atoms, 48 k-points): 7 s on 4 vCPUs (AMD EPYC).", "Our DFT code, HSE06 single point with band energies (16 atoms, 36 k-points, bands at 1 k-point): 28 s on 16 vCPUs (Intel Xeon).", "Our DFT code, r²SCAN single point with band energies (16 atoms, 96 k-points, bands at 4 k-points): 17 s on 4 vCPUs (Intel Xeon 6975P-C).", "Our DFT code, r²SCAN DFPT Γ-point phonons, permittivity and Born charges with their ground state (16 atoms, 48 k-points, further k-points of its own for the field's response): 1.7 min on 4 vCPUs (Intel Xeon 6975P-C).", "pydefect, finite-size charge corrections, 9 runs: 2 to 3 s each on 4 vCPUs, summing to 20 s.", "Its runs, timed or not, include those on the perfect crystal, and the semilocal search for the defect's structures."]}}